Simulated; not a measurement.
{"material": "amorphous Al₀.₈Si₀.₂O₁.₆ on 4H-SiC", "family": "amorphous insulators on GaN and silicon carbide", "design": {"channel": "4H-SiC", "host": "Al", "guest": "Si", "share": 0.2, "nitrogen": 0}, "what": "one periodic stack of amorphous Al₀.₈Si₀.₂O₁.₆ and 4H-SiC(0001), with two interfaces", "formula": "Al36C120H24O84Si129", "method": "Quenched from the melt with the learned potential PET-MAD, and partly relaxed in r²SCAN with the channel's inner planes held. The barriers use this stack's line-up, HSE06 edges for the channel, and dielectric-dependent PBE0 edges for the vibrating glass. The channel is two mirrored halves, whose backs are capped with hydrogen and face each other across a gap.", "check_against_measurements": {"summary": "Barriers for holes were compared with 18 photoemission values from three groups, mostly of simple oxides on GaN. A change of insulator within one group's values was 0.63 eV off, against 1.03 eV for predicting no change, but among the metal oxides alone it was hardly better than predicting no change. Barriers for electrons failed the same check (1.6 eV off, no better than no change), and oxynitrides, the interface's own dipole and the other properties are unchecked.", "properties": {"barrier for holes": {"bar": "missed, with an error in a change of 0.63 eV, where 0.5 was allowed and predicting no change gives 1.03", "least_change_taken_as_resolved": "0.65 eV"}}, "failed": {"barrier for electrons": "an error in a change of 1.63 eV, against a bar of 0.50 and 1.60 for predicting no change"}}, "known_limit": "Against 12 measured cases on GaN and SiC, ten of this method's conduction edges were within about 0.8 eV, as often high as low. MgO's was about 3 eV too low, and that of an oxide of Al and Ti 1.5 eV too high. So a change in the barrier for electrons between insulators was no better than predicting none.", "caveats": ["By our own rule, a cell is partly crystallised if its cations' strongest Bragg peak is over half a perfect crystal's. Glassy ones have 0.15 to 0.4 of it, and some lie between.", "The hybrid's gaps of these glasses can miss those of real films by about 2 eV either way. Silica's is 9.9 eV against a measured 8.9 (Afanas'ev and Stesmans, 2000), and MgO's barriers on GaN are 2.3 eV for holes and 0.1 for electrons, against a measured 1.2 and 2.8 (Supardan and colleagues, 2019)."], "against_photoemission": "This very pair wasn't compared. In the check's Al₂O₃ on 4H-SiC, the insulator's conduction edge over the channel's valence edge is 0.82 eV below one group's measured value, and the barrier for holes is 0.71 eV above one group's measured value. This design may miss by another amount.", "quench_ps": 13.8, "partly_crystallised": false, "strongest_bragg_peak_of_the_cations": 0.232, "barriers_ev": {"electrons": 0.658, "holes": 3.739}, "r2scan_gap_at_one_k_point_ev": 3.034, "largest_force_left_ev_angstrom": 0.033, "structure_from_learned_potential": {"lattice_angstrom": [[9.228, 5.328, 0.0], [-9.228, 5.328, 0.0], [0.0, 0.0, 44.42]], "sites_fractional": [["Si", 0.9984, 0.5025, 0.6172], ["Si", 0.1634, 0.8374, 0.616], ["Si", 0.9984, 0.0091, 0.6172], ["Si", 0.1668, 0.3374, 0.6151], ["Si", 0.3293, 0.6634, 0.62], ["Si", 0.3324, 0.1639, 0.6183], ["Si", 0.5037, 0.5075, 0.617], ["Si", 0.6678, 0.8397, 0.6176], ["Si", 0.5046, 0.001, 0.6172], ["Si", 0.6653, 0.3326, 0.6172], ["Si", 0.8316, 0.6687, 0.6176], ["Si", 0.8355, 0.1729, 0.6152], ["C", 0.1664, 0.6709, 0.6039], ["C", 0.3341, 0.001, 0.6037], ["C", 0.1697, 0.1692, 0.6034], ["C", 0.3342, 0.503, 0.603], ["C", 0.4961, 0.8308, 0.604], ["C", 0.4969, 0.3334, 0.6043], ["C", 0.6692, 0.6725, 0.6027], ["C", 0.8337, 0.0046, 0.602], ["C", 0.6671, 0.1681, 0.602], ["C", 0.831, 0.501, 0.603], ["C", 0.9982, 0.8392, 0.6033], ["C", 0.0017, 0.3392, 0.6015], ["Si", 0.167, 0.6675, 0.5608], ["Si", 0.3334, 0.0002, 0.5604], ["Si", 0.1678, 0.1669, 0.5603], ["Si", 0.3337, 0.5011, 0.5605], ["Si", 0.4988, 0.8322, 0.5611], ["Si", 0.4987, 0.3329, 0.5609], ["Si", 0.6673, 0.6678, 0.5605], ["Si", 0.8332, 0.0003, 0.5601], ["Si", 0.667, 0.1668, 0.56], ["Si", 0.8327, 0.4998, 0.5606], ["Si", 0.9992, 0.8343, 0.5605], ["Si", 1.0, 0.3347, 0.5597], ["C", 0.1667, 0.5, 0.5462], ["C", 0.3333, 0.8333, 0.5462], ["C", 0.1667, 1.0, 0.5462], ["C", 0.3333, 0.3333, 0.5462], ["C", 0.5, 0.6667, 0.5462], ["C", 0.5, 0.1667, 0.5462], ["C", 0.6667, 0.5, 0.5462], ["C", 0.8333, 0.8333, 0.5462], ["C", 0.6667, 1.0, 0.5462], ["C", 0.8333, 0.3333, 0.5462], ["C", 0.0, 0.6667, 0.5462], ["C", 0.0, 0.1667, 0.5462], ["Si", 0.1667, 0.5, 0.5036], ["Si", 0.3333, 0.8333, 0.5036], ["Si", 0.1667, 1.0, 0.5036], ["Si", 0.3333, 0.3333, 0.5036], ["Si", 0.5, 0.6667, 0.5036], ["Si", 0.5, 0.1667, 0.5036], ["Si", 0.6667, 0.5, 0.5036], ["Si", 0.8333, 0.8333, 0.5036], ["Si", 0.6667, 1.0, 0.5036], ["Si", 0.8333, 0.3333, 0.5036], ["Si", 0.0, 0.6667, 0.5036], ["Si", 0.0, 0.1667, 0.5036], ["C", 0.1667, 0.6667, 0.4894], ["C", 0.3333, 0.0, 0.4894], ["C", 0.1667, 0.1667, 0.4894], ["C", 0.3333, 0.5, 0.4894], ["C", 0.5, 0.8333, 0.4894], ["C", 0.5, 0.3333, 0.4894], ["C", 0.6667, 0.6667, 0.4894], ["C", 0.8333, 0.0, 0.4894], ["C", 0.6667, 0.1667, 0.4894], ["C", 0.8333, 0.5, 0.4894], ["C", 0.0, 0.8333, 0.4894], ["C", 0.0, 0.3333, 0.4894], ["Si", 0.1667, 0.6667, 0.4469], ["Si", 0.3333, 0.0, 0.4469], ["Si", 0.1667, 0.1667, 0.4469], ["Si", 0.3333, 0.5, 0.4469], ["Si", 0.5, 0.8333, 0.4469], ["Si", 0.5, 0.3333, 0.4469], ["Si", 0.6667, 0.6667, 0.4469], ["Si", 0.8333, 0.0, 0.4469], ["Si", 0.6667, 0.1667, 0.4469], ["Si", 0.8333, 0.5, 0.4469], ["Si", 0.0, 0.8333, 0.4469], ["Si", 0.0, 0.3333, 0.4469], ["C", 1.0, 0.5, 0.4328], ["C", 0.1667, 0.8333, 0.4328], ["C", 0.0, 0.0, 0.4328], ["C", 0.1667, 0.3333, 0.4328], ["C", 0.3333, 0.6667, 0.4328], ["C", 0.3333, 0.1667, 0.4328], ["C", 0.5, 0.5, 0.4328], ["C", 0.6667, 0.8333, 0.4328], ["C", 0.5, 1.0, 0.4328], ["C", 0.6667, 0.3333, 0.4328], ["C", 0.8333, 0.6667, 0.4328], ["C", 0.8333, 0.1667, 0.4328], ["Si", 1.0, 0.5, 0.3902], ["Si", 0.1667, 0.8333, 0.3902], ["Si", 0.0, 0.0, 0.3902], ["Si", 0.1667, 0.3333, 0.3902], ["Si", 0.3333, 0.6667, 0.3902], ["Si", 0.3333, 0.1667, 0.3902], ["Si", 0.5, 0.5, 0.3902], ["Si", 0.6667, 0.8333, 0.3902], ["Si", 0.5, 1.0, 0.3902], ["Si", 0.6667, 0.3333, 0.3902], ["Si", 0.8333, 0.6667, 0.3902], ["Si", 0.8333, 0.1667, 0.3902], ["C", 0.1667, 0.6667, 0.376], ["C", 0.3333, 0.0, 0.376], ["C", 0.1667, 0.1667, 0.376], ["C", 0.3333, 0.5, 0.376], ["C", 0.5, 0.8333, 0.376], ["C", 0.5, 0.3333, 0.376], ["C", 0.6667, 0.6667, 0.376], ["C", 0.8333, 0.0, 0.376], ["C", 0.6667, 0.1667, 0.376], ["C", 0.8333, 0.5, 0.376], ["C", 0.0, 0.8333, 0.376], ["C", 0.0, 0.3333, 0.376], ["H", 0.1667, 0.6667, 0.3519], ["H", 0.3333, 0.0, 0.3519], ["H", 0.1667, 0.1667, 0.3519], ["H", 0.3333, 0.5, 0.3519], ["H", 0.5, 0.8333, 0.3519], ["H", 0.5, 0.3333, 0.3519], ["H", 0.6667, 0.6667, 0.3519], ["H", 0.8333, 0.0, 0.3519], ["H", 0.6667, 0.1667, 0.3519], ["H", 0.8333, 0.5, 0.3519], ["H", 0.0, 0.8333, 0.3519], ["H", 0.0, 0.3333, 0.3519], ["Si", 0.0041, 0.5055, 0.9983], ["Si", 0.1646, 0.833, 0.0002], ["Si", 0.9996, 0.9956, 0.9993], ["Si", 0.1616, 0.333, 0.0002], ["Si", 0.335, 0.6762, 0.0029], ["Si", 0.3313, 0.1702, 0.9981], ["Si", 0.4934, 0.5023, 0.9985], ["Si", 0.6642, 0.8356, 0.0008], ["Si", 0.5013, 0.0126, 0.9998], ["Si", 0.6727, 0.3384, 0.0012], ["Si", 0.8347, 0.6682, 0.9996], ["Si", 0.8282, 0.1616, 0.9995], ["C", 0.1661, 0.6688, 0.0149], ["C", 0.3298, 0.0026, 0.0132], ["C", 0.1644, 0.1665, 0.0139], ["C", 0.3312, 0.5034, 0.0144], ["C", 0.5022, 0.8424, 0.015], ["C", 0.5009, 0.3376, 0.0123], ["C", 0.6641, 0.6661, 0.0126], ["C", 0.8338, 0.9993, 0.0137], ["C", 0.6689, 0.1713, 0.0154], ["C", 0.8374, 0.5047, 0.0141], ["C", 0.999, 0.8316, 0.0148], ["C", 0.9952, 0.3337, 0.0127], ["Si", 0.166, 0.6667, 0.0571], ["Si", 0.3325, 0.0006, 0.0562], ["Si", 0.1662, 0.1661, 0.0562], ["Si", 0.3332, 0.5002, 0.0568], ["Si", 0.5007, 0.8356, 0.057], ["Si", 0.4998, 0.3342, 0.056], ["Si", 0.6659, 0.6659, 0.0562], ["Si", 0.8337, 0.0001, 0.0565], ["Si", 0.6673, 0.1674, 0.0571], ["Si", 0.8346, 0.501, 0.0566], ["Si", 0.9999, 0.833, 0.0568], ["Si", 0.9987, 0.3334, 0.056], ["C", 0.1667, 0.5, 0.0707], ["C", 0.3333, 0.8333, 0.0707], ["C", 0.1667, 1.0, 0.0707], ["C", 0.3333, 0.3333, 0.0707], ["C", 0.5, 0.6667, 0.0707], ["C", 0.5, 0.1667, 0.0707], ["C", 0.6667, 0.5, 0.0707], ["C", 0.8333, 0.8333, 0.0707], ["C", 0.6667, 1.0, 0.0707], ["C", 0.8333, 0.3333, 0.0707], ["C", 0.0, 0.6667, 0.0707], ["C", 0.0, 0.1667, 0.0707], ["Si", 0.1667, 0.5, 0.1134], ["Si", 0.3333, 0.8333, 0.1134], ["Si", 0.1667, 1.0, 0.1134], ["Si", 0.3333, 0.3333, 0.1134], ["Si", 0.5, 0.6667, 0.1134], ["Si", 0.5, 0.1667, 0.1134], ["Si", 0.6667, 0.5, 0.1134], ["Si", 0.8333, 0.8333, 0.1134], ["Si", 0.6667, 1.0, 0.1134], ["Si", 0.8333, 0.3333, 0.1134], ["Si", 0.0, 0.6667, 0.1134], ["Si", 0.0, 0.1667, 0.1134], ["C", 0.1667, 0.6667, 0.1276], ["C", 0.3333, 0.0, 0.1276], ["C", 0.1667, 0.1667, 0.1276], ["C", 0.3333, 0.5, 0.1276], ["C", 0.5, 0.8333, 0.1276], ["C", 0.5, 0.3333, 0.1276], ["C", 0.6667, 0.6667, 0.1276], ["C", 0.8333, 0.0, 0.1276], ["C", 0.6667, 0.1667, 0.1276], ["C", 0.8333, 0.5, 0.1276], ["C", 0.0, 0.8333, 0.1276], ["C", 0.0, 0.3333, 0.1276], ["Si", 0.1667, 0.6667, 0.1701], ["Si", 0.3333, 0.0, 0.1701], ["Si", 0.1667, 0.1667, 0.1701], ["Si", 0.3333, 0.5, 0.1701], ["Si", 0.5, 0.8333, 0.1701], ["Si", 0.5, 0.3333, 0.1701], ["Si", 0.6667, 0.6667, 0.1701], ["Si", 0.8333, 0.0, 0.1701], ["Si", 0.6667, 0.1667, 0.1701], ["Si", 0.8333, 0.5, 0.1701], ["Si", 0.0, 0.8333, 0.1701], ["Si", 0.0, 0.3333, 0.1701], ["C", 1.0, 0.5, 0.1841], ["C", 0.1667, 0.8333, 0.1841], ["C", 0.0, 0.0, 0.1841], ["C", 0.1667, 0.3333, 0.1841], ["C", 0.3333, 0.6667, 0.1841], ["C", 0.3333, 0.1667, 0.1841], ["C", 0.5, 0.5, 0.1841], ["C", 0.6667, 0.8333, 0.1841], ["C", 0.5, 1.0, 0.1841], ["C", 0.6667, 0.3333, 0.1841], ["C", 0.8333, 0.6667, 0.1841], ["C", 0.8333, 0.1667, 0.1841], ["Si", 1.0, 0.5, 0.2267], ["Si", 0.1667, 0.8333, 0.2267], ["Si", 0.0, 0.0, 0.2267], ["Si", 0.1667, 0.3333, 0.2267], ["Si", 0.3333, 0.6667, 0.2267], ["Si", 0.3333, 0.1667, 0.2267], ["Si", 0.5, 0.5, 0.2267], ["Si", 0.6667, 0.8333, 0.2267], ["Si", 0.5, 1.0, 0.2267], ["Si", 0.6667, 0.3333, 0.2267], ["Si", 0.8333, 0.6667, 0.2267], ["Si", 0.8333, 0.1667, 0.2267], ["C", 0.1667, 0.6667, 0.2409], ["C", 0.3333, 0.0, 0.2409], ["C", 0.1667, 0.1667, 0.2409], ["C", 0.3333, 0.5, 0.2409], ["C", 0.5, 0.8333, 0.2409], ["C", 0.5, 0.3333, 0.2409], ["C", 0.6667, 0.6667, 0.2409], ["C", 0.8333, 0.0, 0.2409], ["C", 0.6667, 0.1667, 0.2409], ["C", 0.8333, 0.5, 0.2409], ["C", 0.0, 0.8333, 0.2409], ["C", 0.0, 0.3333, 0.2409], ["H", 0.1667, 0.6667, 0.265], ["H", 0.3333, 0.0, 0.265], ["H", 0.1667, 0.1667, 0.265], ["H", 0.3333, 0.5, 0.265], ["H", 0.5, 0.8333, 0.265], ["H", 0.5, 0.3333, 0.265], ["H", 0.6667, 0.6667, 0.265], ["H", 0.8333, 0.0, 0.265], ["H", 0.6667, 0.1667, 0.265], ["H", 0.8333, 0.5, 0.265], ["H", 0.0, 0.8333, 0.265], ["H", 0.0, 0.3333, 0.265], ["Al", 0.3607, 0.8012, 0.7134], ["O", 0.2905, 0.9153, 0.808], ["O", 0.121, 0.9928, 0.7065], ["Al", 0.1333, 0.0878, 0.8297], ["O", 0.3629, 0.4507, 0.6994], ["O", 0.8534, 0.0503, 0.6986], ["O", 0.1473, 0.6343, 0.8211], ["O", 0.5141, 0.0132, 0.6534], ["O", 0.3319, 0.5828, 0.8574], ["Si", 0.9778, 0.1694, 0.6709], ["O", 0.4855, 0.8798, 0.8723], ["O", 0.0407, 0.9057, 0.8157], ["Al", 0.9562, 0.1826, 0.7298], ["Al", 0.1261, 0.7938, 0.8247], ["Al", 0.6086, 0.7419, 0.8125], ["Al", 0.2476, 0.4535, 0.8903], ["O", 0.1525, 0.8142, 0.9627], ["O", 0.606, 0.4509, 0.6986], ["O", 0.2572, 0.2967, 0.8181], ["Al", 0.2208, 0.9486, 0.8853], ["Al", 0.3921, 0.8835, 0.7836], ["Si", 0.1397, 0.3212, 0.7964], ["Al", 0.5092, 0.7126, 0.8768], ["O", 0.057, 0.3649, 0.8835], ["O", 0.5266, 0.3536, 0.859], ["O", 0.7048, 0.3481, 0.9642], ["Si", 0.5287, 0.5426, 0.6892], ["O", 0.0985, 0.7861, 0.8642], ["O", 0.1409, 0.8419, 0.6549], ["O", 0.461, 0.5041, 0.9599], ["O", 0.4898, 0.5383, 0.889], ["O", 0.6458, 0.819, 0.8487], ["O", 0.5145, 0.0722, 0.7693], ["Al", 0.3005, 0.3213, 0.9451], ["O", 0.9939, 0.9642, 0.9635], ["O", 0.1485, 0.329, 0.6518], ["O", 0.3323, 0.9394, 0.6983], ["Si", 0.459, 0.9529, 0.9021], ["O", 0.8053, 0.1803, 0.8677], ["Al", 0.1934, 0.6787, 0.9406], ["O", 0.7722, 0.8183, 0.791], ["O", 0.8233, 0.3367, 0.9174], ["O", 0.008, 0.046, 0.6539], ["O", 0.5154, 0.0553, 0.9647], ["O", 0.2866, 0.5814, 0.9193], ["O", 0.9284, 0.6335, 0.8093], ["O", 0.0915, 0.3124, 0.7588], ["Al", 0.8523, 0.0097, 0.785], ["O", 0.5581, 0.9182, 0.7149], ["Al", 0.4046, 0.1643, 0.7735], ["Al", 0.454, 0.1552, 0.848], ["O", 0.253, 0.6005, 0.7155], ["Al", 0.8615, 0.3917, 0.7579], ["O", 0.2249, 0.0743, 0.7626], ["O", 0.8479, 0.6651, 0.9621], ["O", 0.6201, 0.0417, 0.9173], ["O", 0.4592, 0.7767, 0.802], ["O", 0.5204, 0.53, 0.6526], ["Al", 0.9835, 0.6538, 0.671], ["O", 0.761, 0.6232, 0.8682], ["O", 0.7599, 0.4582, 0.7436], ["O", 0.6478, 0.3122, 0.6531], ["Si", 0.0846, 0.9835, 0.7428], ["Al", 0.7218, 0.951, 0.9327], ["O", 0.1647, 0.3331, 0.964], ["O", 0.2606, 0.5028, 0.7879], ["Al", 0.0549, 0.1028, 0.9011], ["O", 0.9732, 0.6592, 0.9162], ["O", 0.7844, 0.0621, 0.8202], ["O", 0.6438, 0.8233, 0.964], ["Al", 0.529, 0.1603, 0.6733], ["Si", 0.6071, 0.3628, 0.7271], ["Al", 0.1914, 0.5079, 0.7507], ["Al", 0.6396, 0.0877, 0.7358], ["O", 0.5319, 0.56, 0.8133], ["O", 0.0199, 0.5299, 0.961], ["O", 0.7983, 0.1325, 0.9627], ["O", 0.4257, 0.0738, 0.8873], ["O", 0.0628, 0.2902, 0.6993], ["O", 0.6673, 0.4579, 0.9148], ["Si", 0.8949, 0.3373, 0.8855], ["Al", 0.0124, 0.8314, 0.9421], ["O", 0.3328, 0.1933, 0.9618], ["O", 0.3312, 0.125, 0.6597], ["O", 0.0065, 0.812, 0.7567], ["O", 0.0476, 0.6947, 0.7063], ["O", 0.3102, 0.6345, 0.6565], ["Si", 0.6148, 0.4935, 0.8841], ["Al", 0.9082, 0.7699, 0.7932], ["O", 0.2594, 0.0722, 0.8528], ["O", 0.6756, 0.8619, 0.6531], ["O", 0.3422, 0.701, 0.9659], ["O", 0.9594, 0.0284, 0.7492], ["Al", 0.3028, 0.6202, 0.8205], ["O", 0.5742, 0.0941, 0.8324], ["Al", 0.4524, 0.3857, 0.824], ["O", 0.295, 0.8416, 0.914], ["Al", 0.6834, 0.881, 0.6915], ["O", 0.6186, 0.7036, 0.7031], ["O", 0.8276, 0.2431, 0.7351], ["O", 0.8463, 0.6701, 0.654], ["Al", 0.6507, 0.9969, 0.8518], ["O", 0.7177, 0.0386, 0.7686], ["O", 0.0363, 0.1111, 0.8603], ["Al", 0.9436, 0.1864, 0.8426], ["Al", 0.6806, 0.1869, 0.945], ["O", 0.003, 0.5176, 0.6539], ["O", 0.0414, 0.5364, 0.7587], ["O", 0.4567, 0.2334, 0.8098], ["Al", 0.9596, 0.4844, 0.8206], ["O", 0.0369, 0.3541, 0.8211], ["O", 0.2277, 0.2832, 0.9076], ["O", 0.0259, 0.1359, 0.8022], ["O", 0.8115, 0.3323, 0.7958], ["Al", 0.6842, 0.1413, 0.7991], ["Al", 0.2296, 0.4735, 0.6818], ["Al", 0.4615, 0.6632, 0.9422], ["O", 0.8787, 0.0281, 0.9126], ["Al", 0.0872, 0.7076, 0.7432], ["O", 0.9035, 0.467, 0.8617], ["Al", 0.9291, 0.6427, 0.8772], ["Al", 0.8249, 0.5031, 0.9381], ["O", 0.8575, 0.1879, 0.6517], ["Si", 0.2214, 0.973, 0.6808], ["O", 0.5752, 0.7831, 0.9137], ["O", 0.1015, 0.964, 0.9103], ["O", 0.2844, 0.7952, 0.7512], ["O", 0.4779, 0.3128, 0.7503], ["O", 0.585, 0.2023, 0.7122]]}, "structure_after_r2scan": {"lattice_angstrom": [[9.228, 5.328, 0.0], [-9.228, 5.328, 0.0], [0.0, 0.0, 44.42]], "sites_fractional": [["Si", 0.9981, 0.499, 0.617], ["Si", 0.1634, 0.8338, 0.6159], ["Si", 0.9982, 0.0046, 0.6169], ["Si", 0.1663, 0.3341, 0.6151], ["Si", 0.3301, 0.6605, 0.62], ["Si", 0.3327, 0.1612, 0.6176], ["Si", 0.5034, 0.5031, 0.6168], ["Si", 0.6673, 0.8353, 0.6174], ["Si", 0.505, 0.998, 0.6171], ["Si", 0.6659, 0.3298, 0.617], ["Si", 0.8316, 0.6652, 0.6176], ["Si", 0.8354, 0.1691, 0.6153], ["C", 0.1669, 0.6678, 0.6039], ["C", 0.334, 0.998, 0.6037], ["C", 0.1694, 0.1662, 0.6034], ["C", 0.3343, 0.4998, 0.6031], ["C", 0.4965, 0.8283, 0.604], ["C", 0.4974, 0.3307, 0.6041], ["C", 0.6685, 0.6687, 0.6028], ["C", 0.8332, 0.001, 0.6021], ["C", 0.6677, 0.1656, 0.602], ["C", 0.8311, 0.4981, 0.6029], ["C", 0.9984, 0.836, 0.6033], ["C", 0.0011, 0.3357, 0.6016], ["Si", 0.1672, 0.667, 0.5608], ["Si", 0.3334, 0.9996, 0.5604], ["Si", 0.1678, 0.1665, 0.5603], ["Si", 0.3337, 0.5006, 0.5605], ["Si", 0.4988, 0.8318, 0.561], ["Si", 0.4988, 0.3323, 0.5607], ["Si", 0.6673, 0.6673, 0.5605], ["Si", 0.8331, 0.9997, 0.5601], ["Si", 0.6673, 0.1664, 0.5601], ["Si", 0.8326, 0.4992, 0.5605], ["Si", 0.999, 0.8338, 0.5604], ["Si", 0.9998, 0.3342, 0.5598], ["C", 0.1667, 0.5, 0.5462], ["C", 0.3333, 0.8333, 0.5462], ["C", 0.1667, 1.0, 0.5462], ["C", 0.3333, 0.3333, 0.5462], ["C", 0.5, 0.6667, 0.5462], ["C", 0.5, 0.1667, 0.5462], ["C", 0.6667, 0.5, 0.5462], ["C", 0.8333, 0.8333, 0.5462], ["C", 0.6667, 1.0, 0.5462], ["C", 0.8333, 0.3333, 0.5462], ["C", 0.0, 0.6667, 0.5462], ["C", 0.0, 0.1667, 0.5462], ["Si", 0.1667, 0.5, 0.5036], ["Si", 0.3333, 0.8333, 0.5036], ["Si", 0.1667, 1.0, 0.5036], ["Si", 0.3333, 0.3333, 0.5036], ["Si", 0.5, 0.6667, 0.5036], ["Si", 0.5, 0.1667, 0.5036], ["Si", 0.6667, 0.5, 0.5036], ["Si", 0.8333, 0.8333, 0.5036], ["Si", 0.6667, 1.0, 0.5036], ["Si", 0.8333, 0.3333, 0.5036], ["Si", 0.0, 0.6667, 0.5036], ["Si", 0.0, 0.1667, 0.5036], ["C", 0.1667, 0.6667, 0.4894], ["C", 0.3333, 0.0, 0.4894], ["C", 0.1667, 0.1667, 0.4894], ["C", 0.3333, 0.5, 0.4894], ["C", 0.5, 0.8333, 0.4894], ["C", 0.5, 0.3333, 0.4894], ["C", 0.6667, 0.6667, 0.4894], ["C", 0.8333, 0.0, 0.4894], ["C", 0.6667, 0.1667, 0.4894], ["C", 0.8333, 0.5, 0.4894], ["C", 0.0, 0.8333, 0.4894], ["C", 0.0, 0.3333, 0.4894], ["Si", 0.1667, 0.6667, 0.4469], ["Si", 0.3333, 0.0, 0.4469], ["Si", 0.1667, 0.1667, 0.4469], ["Si", 0.3333, 0.5, 0.4469], ["Si", 0.5, 0.8333, 0.4469], ["Si", 0.5, 0.3333, 0.4469], ["Si", 0.6667, 0.6667, 0.4469], ["Si", 0.8333, 0.0, 0.4469], ["Si", 0.6667, 0.1667, 0.4469], ["Si", 0.8333, 0.5, 0.4469], ["Si", 0.0, 0.8333, 0.4469], ["Si", 0.0, 0.3333, 0.4469], ["C", 1.0, 0.5, 0.4328], ["C", 0.1667, 0.8333, 0.4328], ["C", 0.0, 0.0, 0.4328], ["C", 0.1667, 0.3333, 0.4328], ["C", 0.3333, 0.6667, 0.4328], ["C", 0.3333, 0.1667, 0.4328], ["C", 0.5, 0.5, 0.4328], ["C", 0.6667, 0.8333, 0.4328], ["C", 0.5, 1.0, 0.4328], ["C", 0.6667, 0.3333, 0.4328], ["C", 0.8333, 0.6667, 0.4328], ["C", 0.8333, 0.1667, 0.4328], ["Si", 1.0, 0.5, 0.3902], ["Si", 0.1667, 0.8333, 0.3902], ["Si", 0.0, 0.0, 0.3902], ["Si", 0.1667, 0.3333, 0.3902], ["Si", 0.3333, 0.6667, 0.3902], ["Si", 0.3333, 0.1667, 0.3902], ["Si", 0.5, 0.5, 0.3902], ["Si", 0.6667, 0.8333, 0.3902], ["Si", 0.5, 1.0, 0.3902], ["Si", 0.6667, 0.3333, 0.3902], ["Si", 0.8333, 0.6667, 0.3902], ["Si", 0.8333, 0.1667, 0.3902], ["C", 0.1667, 0.6667, 0.376], ["C", 0.3333, 0.0, 0.376], ["C", 0.1667, 0.1667, 0.376], ["C", 0.3333, 0.5, 0.376], ["C", 0.5, 0.8333, 0.376], ["C", 0.5, 0.3333, 0.376], ["C", 0.6667, 0.6667, 0.376], ["C", 0.8333, 0.0, 0.376], ["C", 0.6667, 0.1667, 0.376], ["C", 0.8333, 0.5, 0.376], ["C", 0.0, 0.8333, 0.376], ["C", 0.0, 0.3333, 0.376], ["H", 0.1667, 0.6667, 0.3519], ["H", 0.3333, 0.0, 0.3519], ["H", 0.1667, 0.1667, 0.3519], ["H", 0.3333, 0.5, 0.3519], ["H", 0.5, 0.8333, 0.3519], ["H", 0.5, 0.3333, 0.3519], ["H", 0.6667, 0.6667, 0.3519], ["H", 0.8333, 0.0, 0.3519], ["H", 0.6667, 0.1667, 0.3519], ["H", 0.8333, 0.5, 0.3519], ["H", 0.0, 0.8333, 0.3519], ["H", 0.0, 0.3333, 0.3519], ["Si", 0.0036, 0.5019, 0.9987], ["Si", 0.1654, 0.8307, 0.0004], ["Si", 0.0001, 0.9935, 0.9993], ["Si", 0.1624, 0.3308, 0.0001], ["Si", 0.3348, 0.6728, 0.0027], ["Si", 0.3318, 0.168, 0.9984], ["Si", 0.4942, 0.4996, 0.9988], ["Si", 0.6641, 0.8334, 0.0009], ["Si", 0.5014, 0.0098, 0.9998], ["Si", 0.6728, 0.3352, 0.001], ["Si", 0.835, 0.6659, 0.9994], ["Si", 0.8291, 0.159, 0.9996], ["C", 0.1663, 0.6663, 0.0148], ["C", 0.3303, 0.0004, 0.0132], ["C", 0.1646, 0.1646, 0.0139], ["C", 0.3316, 0.5012, 0.0143], ["C", 0.5016, 0.8395, 0.0148], ["C", 0.5018, 0.3353, 0.0124], ["C", 0.6649, 0.6644, 0.0125], ["C", 0.8343, 0.9969, 0.0137], ["C", 0.6692, 0.1688, 0.0154], ["C", 0.8369, 0.5023, 0.014], ["C", 0.9995, 0.8296, 0.0147], ["C", 0.9959, 0.3313, 0.0127], ["Si", 0.166, 0.6663, 0.057], ["Si", 0.3323, 0.0001, 0.0562], ["Si", 0.1659, 0.1656, 0.0562], ["Si", 0.3332, 0.4999, 0.0567], ["Si", 0.5006, 0.8352, 0.0569], ["Si", 0.5002, 0.3338, 0.056], ["Si", 0.6662, 0.6656, 0.0561], ["Si", 0.8338, 0.9997, 0.0564], ["Si", 0.6673, 0.167, 0.057], ["Si", 0.8345, 0.5006, 0.0565], ["Si", 1.0, 0.8326, 0.0568], ["Si", 0.9987, 0.3328, 0.056], ["C", 0.1667, 0.5, 0.0707], ["C", 0.3333, 0.8333, 0.0707], ["C", 0.1667, 1.0, 0.0707], ["C", 0.3333, 0.3333, 0.0707], ["C", 0.5, 0.6667, 0.0707], ["C", 0.5, 0.1667, 0.0707], ["C", 0.6667, 0.5, 0.0707], ["C", 0.8333, 0.8333, 0.0707], ["C", 0.6667, 1.0, 0.0707], ["C", 0.8333, 0.3333, 0.0707], ["C", 0.0, 0.6667, 0.0707], ["C", 0.0, 0.1667, 0.0707], ["Si", 0.1667, 0.5, 0.1134], ["Si", 0.3333, 0.8333, 0.1134], ["Si", 0.1667, 1.0, 0.1134], ["Si", 0.3333, 0.3333, 0.1134], ["Si", 0.5, 0.6667, 0.1134], ["Si", 0.5, 0.1667, 0.1134], ["Si", 0.6667, 0.5, 0.1134], ["Si", 0.8333, 0.8333, 0.1134], ["Si", 0.6667, 1.0, 0.1134], ["Si", 0.8333, 0.3333, 0.1134], ["Si", 0.0, 0.6667, 0.1134], ["Si", 0.0, 0.1667, 0.1134], ["C", 0.1667, 0.6667, 0.1276], ["C", 0.3333, 0.0, 0.1276], ["C", 0.1667, 0.1667, 0.1276], ["C", 0.3333, 0.5, 0.1276], ["C", 0.5, 0.8333, 0.1276], ["C", 0.5, 0.3333, 0.1276], ["C", 0.6667, 0.6667, 0.1276], ["C", 0.8333, 0.0, 0.1276], ["C", 0.6667, 0.1667, 0.1276], ["C", 0.8333, 0.5, 0.1276], ["C", 0.0, 0.8333, 0.1276], ["C", 0.0, 0.3333, 0.1276], ["Si", 0.1667, 0.6667, 0.1701], ["Si", 0.3333, 0.0, 0.1701], ["Si", 0.1667, 0.1667, 0.1701], ["Si", 0.3333, 0.5, 0.1701], ["Si", 0.5, 0.8333, 0.1701], ["Si", 0.5, 0.3333, 0.1701], ["Si", 0.6667, 0.6667, 0.1701], ["Si", 0.8333, 0.0, 0.1701], ["Si", 0.6667, 0.1667, 0.1701], ["Si", 0.8333, 0.5, 0.1701], ["Si", 0.0, 0.8333, 0.1701], ["Si", 0.0, 0.3333, 0.1701], ["C", 1.0, 0.5, 0.1841], ["C", 0.1667, 0.8333, 0.1841], ["C", 0.0, 0.0, 0.1841], ["C", 0.1667, 0.3333, 0.1841], ["C", 0.3333, 0.6667, 0.1841], ["C", 0.3333, 0.1667, 0.1841], ["C", 0.5, 0.5, 0.1841], ["C", 0.6667, 0.8333, 0.1841], ["C", 0.5, 1.0, 0.1841], ["C", 0.6667, 0.3333, 0.1841], ["C", 0.8333, 0.6667, 0.1841], ["C", 0.8333, 0.1667, 0.1841], ["Si", 1.0, 0.5, 0.2267], ["Si", 0.1667, 0.8333, 0.2267], ["Si", 0.0, 0.0, 0.2267], ["Si", 0.1667, 0.3333, 0.2267], ["Si", 0.3333, 0.6667, 0.2267], ["Si", 0.3333, 0.1667, 0.2267], ["Si", 0.5, 0.5, 0.2267], ["Si", 0.6667, 0.8333, 0.2267], ["Si", 0.5, 1.0, 0.2267], ["Si", 0.6667, 0.3333, 0.2267], ["Si", 0.8333, 0.6667, 0.2267], ["Si", 0.8333, 0.1667, 0.2267], ["C", 0.1667, 0.6667, 0.2409], ["C", 0.3333, 0.0, 0.2409], ["C", 0.1667, 0.1667, 0.2409], ["C", 0.3333, 0.5, 0.2409], ["C", 0.5, 0.8333, 0.2409], ["C", 0.5, 0.3333, 0.2409], ["C", 0.6667, 0.6667, 0.2409], ["C", 0.8333, 0.0, 0.2409], ["C", 0.6667, 0.1667, 0.2409], ["C", 0.8333, 0.5, 0.2409], ["C", 0.0, 0.8333, 0.2409], ["C", 0.0, 0.3333, 0.2409], ["H", 0.1667, 0.6667, 0.265], ["H", 0.3333, 0.0, 0.265], ["H", 0.1667, 0.1667, 0.265], ["H", 0.3333, 0.5, 0.265], ["H", 0.5, 0.8333, 0.265], ["H", 0.5, 0.3333, 0.265], ["H", 0.6667, 0.6667, 0.265], ["H", 0.8333, 0.0, 0.265], ["H", 0.6667, 0.1667, 0.265], ["H", 0.8333, 0.5, 0.265], ["H", 0.0, 0.8333, 0.265], ["H", 0.0, 0.3333, 0.265], ["Al", 0.3574, 0.7862, 0.7123], ["O", 0.2905, 0.897, 0.8074], ["O", 0.1208, 0.9807, 0.7064], ["Al", 0.1334, 0.0707, 0.8294], ["O", 0.3608, 0.4387, 0.6993], ["O", 0.8491, 0.0345, 0.6986], ["O", 0.1471, 0.6162, 0.821], ["O", 0.5151, 0.0087, 0.6534], ["O", 0.3319, 0.5683, 0.8572], ["Si", 0.974, 0.1572, 0.6711], ["O", 0.4862, 0.8653, 0.8729], ["O", 0.0411, 0.8885, 0.8157], ["Al", 0.9533, 0.1639, 0.7297], ["Al", 0.1271, 0.7764, 0.8242], ["Al", 0.6077, 0.7242, 0.8121], ["Al", 0.2478, 0.4424, 0.8902], ["O", 0.1526, 0.8094, 0.9628], ["O", 0.6003, 0.4335, 0.6989], ["O", 0.2573, 0.2778, 0.8169], ["Al", 0.221, 0.9349, 0.885], ["Al", 0.3918, 0.8655, 0.7828], ["Si", 0.1389, 0.3035, 0.796], ["Al", 0.509, 0.6971, 0.877], ["O", 0.0585, 0.3542, 0.8845], ["O", 0.5312, 0.3395, 0.8585], ["O", 0.7078, 0.3423, 0.9642], ["Si", 0.5268, 0.528, 0.689], ["O", 0.1009, 0.7714, 0.8639], ["O", 0.1409, 0.8357, 0.6548], ["O", 0.4625, 0.4998, 0.9602], ["O", 0.4941, 0.5247, 0.8877], ["O", 0.6426, 0.802, 0.8482], ["O", 0.5155, 0.056, 0.7691], ["Al", 0.3017, 0.3174, 0.9453], ["O", 0.9952, 0.961, 0.9634], ["O", 0.1483, 0.3251, 0.6519], ["O", 0.3297, 0.9255, 0.6983], ["Si", 0.4596, 0.9413, 0.9021], ["O", 0.8079, 0.1661, 0.867], ["Al", 0.1894, 0.672, 0.9407], ["O", 0.7723, 0.8005, 0.7909], ["O", 0.8221, 0.3225, 0.917], ["O", 0.008, 0.0387, 0.6538], ["O", 0.5153, 0.0511, 0.9645], ["O", 0.2938, 0.5744, 0.9185], ["O", 0.9292, 0.6162, 0.8088], ["O", 0.0898, 0.293, 0.7586], ["Al", 0.8507, 0.9909, 0.7846], ["O", 0.5549, 0.9008, 0.7145], ["Al", 0.4034, 0.1458, 0.7736], ["Al", 0.4563, 0.1407, 0.8477], ["O", 0.2497, 0.5853, 0.7152], ["Al", 0.8606, 0.3759, 0.7576], ["O", 0.2241, 0.0574, 0.7625], ["O", 0.85, 0.6615, 0.9617], ["O", 0.6195, 0.0287, 0.9178], ["O", 0.4585, 0.7588, 0.8012], ["O", 0.5181, 0.5174, 0.6526], ["Al", 0.9825, 0.6471, 0.6707], ["O", 0.7659, 0.6102, 0.8672], ["O", 0.7582, 0.4419, 0.7435], ["O", 0.6493, 0.3086, 0.6529], ["Si", 0.0844, 0.9668, 0.7425], ["Al", 0.7235, 0.9409, 0.9323], ["O", 0.1663, 0.3303, 0.964], ["O", 0.2587, 0.4849, 0.7874], ["Al", 0.0572, 0.0939, 0.901], ["O", 0.9791, 0.6481, 0.9162], ["O", 0.7815, 0.0428, 0.8198], ["O", 0.6421, 0.8194, 0.9641], ["Al", 0.53, 0.1565, 0.6726], ["Si", 0.6053, 0.3461, 0.7271], ["Al", 0.1897, 0.4878, 0.7499], ["Al", 0.6394, 0.0712, 0.735], ["O", 0.5291, 0.5424, 0.8128], ["O", 0.0174, 0.523, 0.9611], ["O", 0.8, 0.1281, 0.9629], ["O", 0.4277, 0.0617, 0.8869], ["O", 0.061, 0.2726, 0.6996], ["O", 0.6741, 0.4505, 0.9144], ["Si", 0.8954, 0.3223, 0.8854], ["Al", 0.0132, 0.8271, 0.9425], ["O", 0.3328, 0.1893, 0.9621], ["O", 0.3333, 0.119, 0.6606], ["O", 0.0076, 0.7958, 0.7566], ["O", 0.0451, 0.6814, 0.7062], ["O", 0.3131, 0.6313, 0.6568], ["Si", 0.6198, 0.4816, 0.8834], ["Al", 0.9087, 0.7528, 0.793], ["O", 0.2613, 0.0577, 0.8524], ["O", 0.6732, 0.8504, 0.6531], ["O", 0.3395, 0.6933, 0.9656], ["O", 0.959, 0.011, 0.749], ["Al", 0.3025, 0.6025, 0.82], ["O", 0.5742, 0.0771, 0.8322], ["Al", 0.4532, 0.3687, 0.8236], ["O", 0.2946, 0.8317, 0.9138], ["Al", 0.6806, 0.8654, 0.6912], ["O", 0.619, 0.6886, 0.703], ["O", 0.8263, 0.227, 0.7351], ["O", 0.8461, 0.6651, 0.6539], ["Al", 0.6497, 0.9797, 0.8516], ["O", 0.7181, 0.0213, 0.768], ["O", 0.0395, 0.0994, 0.8601], ["Al", 0.942, 0.167, 0.8414], ["Al", 0.6813, 0.1787, 0.9451], ["O", 0.0019, 0.5114, 0.6536], ["O", 0.0413, 0.519, 0.758], ["O", 0.4584, 0.2168, 0.8096], ["Al", 0.9595, 0.4673, 0.8205], ["O", 0.0366, 0.337, 0.821], ["O", 0.2288, 0.2735, 0.9078], ["O", 0.0224, 0.1178, 0.8024], ["O", 0.8112, 0.3152, 0.7956], ["Al", 0.6828, 0.1233, 0.7987], ["Al", 0.2317, 0.4665, 0.6811], ["Al", 0.4632, 0.6583, 0.9425], ["O", 0.8807, 0.019, 0.9123], ["Al", 0.0873, 0.6908, 0.7427], ["O", 0.9041, 0.4517, 0.8615], ["Al", 0.9323, 0.6285, 0.8772], ["Al", 0.8304, 0.4961, 0.9386], ["O", 0.8561, 0.1795, 0.652], ["Si", 0.2239, 0.9651, 0.6807], ["O", 0.5818, 0.7699, 0.9134], ["O", 0.1014, 0.9528, 0.9098], ["O", 0.2836, 0.7808, 0.7505], ["O", 0.4769, 0.2947, 0.7506], ["O", 0.5846, 0.1876, 0.7119]]}, "definitions": "The barrier for holes is the channel's valence edge less the insulator's, and that for electrons is the insulator's conduction edge less the channel's. By our own rule, the glass's valence edge passes over one filled level for every 20 anions, which in oxides usually puts it 0.2 to 0.7 eV under the highest, and with nitrogen can put it further. Its conduction edge passes over up to as many empty levels that are spread over fewer than ten atoms.", "run_times": ["r²SCAN and HSE06 on the channel's crystal (8 atoms): 8 s on 16 vCPUs (Intel Xeon).", "melt, quench and vibrations of the glass with PET-MAD, 6 runs (117 atoms): 1,820 to 1,961 s each on 4 vCPUs (AMD EPYC).", "r²SCAN relaxation of the glass in the DFT code, 6 runs (117 atoms): 81 to 266 s each on 16 vCPUs (AMD EPYC).", "levels of the glass in the DFT code, once with HSE06 and twice with dielectric-dependent PBE0, 6 runs (117 atoms): 115 to 319 s each on 16 vCPUs (AMD EPYC).", "melt and quench of the insulator on the channel with PET-MAD, 10 runs (297 atoms): 975 to 6,351 s each on 16 vCPUs (AMD EPYC, Intel Xeon).", "r²SCAN relaxation of the stack in the DFT code, 10 runs (393 atoms): 176 to 672 s each on 16 vCPUs (AMD EPYC, Intel Xeon)."]}